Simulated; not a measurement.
{"formula": "Ti2AsTe2", "space_group": "R-3m", "property": "optical response and colour of a metal", "method": {"name": "r²SCAN+rVV10", "program": "dft", "known_error": "In our tests on 21 metals, its reflectance near 633 nm missed the measured one by 4 percentage points in the median, but by 19 to 28 in copper, TiN and AuAl₂, and in an earlier test by 38 in VN."}, "notes": ["The spectrum is that of independent particles, without local fields or spin–orbit coupling. The free electrons' damping isn't calculated, but taken as 0.1 eV. The transitions between bands are smeared by 0.1 eV, and their lifetimes, which would smooth peaks and dips, are left out.", "A reflectance is a flat surface's at normal incidence, and the colour is that of its mirror reflection in daylight. They and ε are means over polarisations. The film is free-standing and has that mean ε, and the sunlight is AM1.5G. The sphere is far smaller than the wavelength, and a value for a range is a mean over photon energy. The dip is the lowest clear local minimum from 390 to 750 nm, and its place is only rough.", "Local fields would change ε most for light polarised perpendicular to its layers.", "The lowest plasmon is taken as the first energy at which ε₁ rises through zero with an ε₂ under 2, or under 5 if that zero is sharp. The strongest peak of energy loss can lie far higher. Over 8 eV ε₁ often grazes zero, so the plasmon can be many eV wide, and another zero could have counted. Its energy hasn't been tested against measurement."], "values": {"unscreened_plasma_energy_of_free_electrons_eV": 3.2, "least_unscreened_plasma_energy_over_polarisations_eV": 1.97, "polarisation_of_plasmon_and_onset": "across c", "lowest_plasmon_eV": 18.37, "interband_onset_eV": null, "reflectance_percent": {"450 nm": 48, "550 nm": 43, "633 nm": 44, "650 nm": 44}, "permittivity_at_633_nm": {"ε1": 7.9, "ε2": 15}, "dip_in_reflectance": {"wavelength_nm": 570, "reflectance_percent": 42}, "interband_ε2": {"0.5 eV": 15, "0.75 eV": 15, "1 eV": 10, "1.25 eV": 16, "1.5 eV": 16, "2 eV": 14, "3 eV": 16, "5 eV": 6.5}, "colour_CIELAB": {"L*": 72, "a*": 1, "b*": -5, "C*": 5}, "sunlight_absorbed_by_an_opaque_piece_percent": 54, "daylight_through_a_10_nm_film_percent": 29, "width_of_hyperbolic_range_eV": 0.0, "absorption_of_a_small_sphere_in_water_um2_per_um3": {"400 to 700 nm": 12, "700 to 1350 nm": 5.5}, "mean_interband_ε2_from_800_to_2500_nm": 15}, "structure": {"cell": {"a": 3.713, "c": 28.931}, "sites": [["Ti", "6c", 0, 0, 0.3822], ["As", "3a", 0, 0, 0], ["Te", "6c", 0, 0, 0.2238]], "relaxed_in": "r²SCAN+rVV10", "starting_structure": "a calculated one, made by putting other elements into a structure from the Materials Project or the Crystallography Open Database and relaxing it with the learned potential PET-OMat"}, "ground_state": {"method": "r²SCAN+rVV10", "program": "dft", "energy_above_hull_meV_per_atom": 0, "magnetic_order": "none"}, "notes_on_the_results": {"notes": ["The free electrons' plasma energy is 3.20 eV (3.7 across c and 2.0 along c). The plasmon is given for light polarised across c, where the crystal conducts best. That polarisation's ε₁ first rises through zero at 0.94 eV, but with an ε₂ of 12 that is too damped to count as a plasmon. The lowest zero that is sharp, or has little loss, is the plasmon at 18.37 eV. By axis, the lowest plasmons are: none under 8 eV (a zero at 0.94 eV is too damped) across c and 6.74 eV (a zero at 0.43 eV is too damped) along c.", "Up to 8 eV, the mean ε₂ of the transitions between bands has local peaks of 23 at 0.6 eV, 16 at 1.4 eV, 18 at 2.6 eV and 6.3 at 6.3 eV. For light polarised across c, the ε₂ of the transitions between bands is already over 1 at 0.3 eV, the lowest energy that is looked at, so no onset is given. A clear window, in which it stays under 1 just above the plasmon, is looked for only where the plasmon lies under 5 eV.", "At 633 nm, depending on the polarisation, it reflects 43% across c and 45% along c, a contrast of 3 points by the unrounded values.", "The absorption of a small sphere of it in water has no strong, clear peak between 0.5 and 5 eV, but rises to 68 μm² per μm³ by 5 eV. The sphere's plasmon needs ε₁ near −3.5 and a small ε₂.", "From 2.98 eV to 4.12 eV, ε₁ is negative for one polarisation and positive for another, and that is the widest of several such stretches. But to count as hyperbolic it has to be larger in size than ε₂ in both, and no such range is 0.05 eV wide. Within that stretch it comes nearest at 3.36 eV, where ε is −1.9 + 14i across c and 1.9 + 14i along c."]}, "run_times": {"this_property": ["r²SCAN+rVV10 single point with independent-particle optics (5 atoms, 675 k-points, 43 empty bands): 8.4 min on 4 vCPUs (AMD EPYC)."]}}